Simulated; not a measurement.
{"formula": "BeSnAs2", "space_group": "I-42d", "property": "point defect", "of": {"defect": "interstitial H"}, "method": {"name": "HSE06 supercell at one k-point, with the atoms held where r²SCAN left them after a search in PBEsol, and corrected for its size", "program": "VASP 6.6.1, with our DFT code for the band gap and the permittivities, our DFT code for the step to the valence-band top, and pydefect 0.10.1 for the correction", "known_error": "Hydrogen's levels were 0.09 eV from measured ones on average in eight semiconductors. Any check of this hybrid's levels against measurement, here or in the notes, used r²SCAN's step from the supercell's highest filled level to the valence-band top. None was repeated with the hybrid's own step, which is used here. That step is calculated in our DFT code, and is taken to be the same in VASP."}, "notes": ["Charges from +1 to −1 were calculated, in a supercell of 48 atoms whose images lie 10.5 Å apart. There, at one mean-value k-point, away from Γ, VASP relaxed ten defect structures with PBEsol, and then, with r²SCAN, the best at each charge that the defect held. A relaxation stops, often at its first step in the second functional, once it is predicted to gain under 4 meV more in the first or 8 meV in the second, and that gain is counted. One that runs out of steps may have up to 50 meV left. The size correction (after Kumagai and Oba) uses a static permittivity of 13.2 to 13.3 by axis.", "Only its likeliest places were calculated, so a lower one may have been missed. Only the nearest neighbours are listed, so longer bonds may be left out.", "The remaining notes are on the crystal's structure and ground state.", "With spin–orbit coupling a gap in r²SCAN is usually too narrow, so it needn't be nearer the real one than the gap without."], "values": {"host_band_gap_eV": 1.33, "stable_charges": [1, -1], "transition_levels": [{"charges": "+1/-1", "above_valence_band_eV": 0.86, "below_conduction_band_eV": 0.47}]}, "structure": {"cell": {"a": 5.613, "c": 11.295}, "sites": [["Be", "4a", 0, 0, 0], ["Sn", "4b", 0, 0, 0.5], ["As", "8d", 0.1974, 0.25, 0.125]], "relaxed_in": "r²SCAN", "starting_structure": "a calculated one from the Materials Project"}, "ground_state": {"method": "r²SCAN", "program": "our DFT code", "energy_above_hull_meV_per_atom": 0, "magnetic_order": "none"}, "notes_on_the_results": {"notes": ["VASP then ran HSE06 on three of the defect's structures and on the perfect cell, with the atoms held. Those are the states that were stable in r²SCAN or might become so, and the hybrid hasn't tested any other charge. The valence-band top is the perfect cell's highest level, moved by HSE06's own step from its k-point to the true top, and the gap of 1.3 eV is HSE06's by our DFT code. These values leave out spin–orbit coupling, which narrows the ground state's gap by 0.11 eV. The step from the perfect cell's highest filled level to the valence-band top is 0.62 eV, by two HSE06 runs in our DFT code on r²SCAN's structures: the perfect supercell at its one k-point, and the crystal's own cell on a k-mesh. Having only one k-point shifts that level, usually downwards through the exact exchange, and counting the step from it cancels that error.", "As the Fermi level rises through the gap, the defect's charge goes from +1 to −1. (+1/−1) lies 0.86 eV above the valence-band top and 0.47 eV below the conduction-band bottom. It takes more than one electron at once (negative U), and there the charge 0 lies 0.39 eV higher.", "Counting from the valence-band top, the study from r²SCAN's energies, in the same gap, has (+1/−1) at 0.83 eV.", "At a charge of +1, it has 1 As at 1.55 Å and 1 Be at 1.67 Å. At a charge of −1, it has 1 As at 1.56 Å.", "The remaining notes are on the crystal's structure and ground state.", "At its size, the gap in r²SCAN is typically 20 to 40% too narrow, by our tests, and can be under half the real one."]}, "run_times": {"this_property": ["Our DFT code, r²SCAN single point (8 atoms, 75 k-points): 9 s on 4 vCPUs (Intel Xeon Platinum 8375C).", "Our DFT code, HSE06 single point with band energies, 2 runs (8 atoms, 75 k-points, bands at 1 k-point): 29 s each on 16 vCPUs.", "Our DFT code, r²SCAN single point with band energies (8 atoms, 5×5×5 k-mesh, bands at 4 k-points): 6 s on 4 vCPUs (AMD EPYC).", "Our DFT code, r²SCAN DFPT Γ-point phonons, permittivity and Born charges with their ground state (8 atoms, 147 k-points, 8×8×8 k-mesh for the density and further k-points of its own for the field's response): 5.8 min on 4 vCPUs (Intel Xeon Platinum 8375C).", "pydefect, finite-size charge corrections, 12 runs: 2 to 3 s each on 4 vCPUs (AMD EPYC), summing to 28 s.", "Our DFT code, HSE06 single point of the perfect supercell for the step to the valence-band top (48 atoms, 1 k-point): 18 s on 16 vCPUs (Intel Xeon).", "Our DFT code, HSE06 single point with band edges for the step to the valence-band top (8 atoms, 125 k-points): 18 s on 16 vCPUs (Intel Xeon).", "Its runs, timed or not, include those on the perfect crystal, and the semilocal search for the defect's structures."]}}